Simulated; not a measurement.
{"formula": "Gd2PoS2", "space_group": "P-3m1", "property": "relaxed structure and formation energy", "method": {"name": "r²SCAN+rVV10", "program": "our DFT code", "known_error": "On compounds with a large volume per atom in our tests, it missed measured formation enthalpies by 0.06 eV per atom and volumes by 1.7% on average."}, "notes": ["DFT took every step of the relaxation. No distortion of lower symmetry was looked for, except any that an order of spins or orbitals brings, so the crystal may be unstable against one.", "The values with spin–orbit coupling rest on a further run, with no atom moved and the spins started along c. All the others leave it out. In our tests on six compounds, our DFT code and VASP differed by 0.01 eV per atom on average in the coupling's effect on the formation energy.", "The hull is built from a list of measured and predicted phases of these elements, in the same method. Most of those were relaxed by a learned potential and then loosely by DFT, which in a few left the potential's cell as it was.", "Without spin–orbit coupling, which lowers free atoms of Tl, Pb, Bi and Po, the cohesive energy is too high.", "The density takes Po's mass number as 209.", "Nearly all the compounds of Po from which the hull is built are copies of like elements' compounds, so a missing competing phase is likelier than usual.", "Polonium has no stable isotope, so this crystal is radioactive.", "Its gap is called direct or indirect in the zone of the magnetic cell, which is twice as large as the crystal's primitive cell and folds its bands.", "Without spin–orbit coupling, the gap in r²SCAN+rVV10 of a compound of Pb, Bi or Po can be far wider than the real one, as it is in PbTe and Bi₂Te₃.", "With spin–orbit coupling a gap in r²SCAN+rVV10 is usually too narrow, so it needn't be nearer the real one than the gap without.", "r²SCAN+rVV10 can choose the wrong magnetic order, or give one to a crystal that really has none."], "values": {"formation_energy_eV_per_atom": -2.035, "energy_above_hull_meV_per_atom": 0, "cohesive_energy_eV_per_atom": 5.47, "band_gap_eV": 1.67, "gap_is_direct": false, "least_direct_gap_eV": 1.95, "density_g_per_cm3": 7.05, "volume_Å3_per_atom": 27.68, "magnetic_order": "antiferromagnetic", "kind_of_order_is_decided_in_this_method": true, "net_moment_μB_per_formula_unit": 0.0, "formation_energy_with_spin_orbit_eV_per_atom": -1.993, "band_gap_with_spin_orbit_eV": 1.12, "dimensions_of_bonding": 3, "is_polar": false, "nearest_neighbours_Å": {"Gd–S": 2.72, "Gd–Po": 3.37}, "neighbours": {"Gd": "4 S (3 at 2.72 and 1 at 2.79 Å) and 3 Po at 3.37 Å [GdS₄, all to one side, with angles of 75 and 113°]", "Po": "6 Gd at 3.37 Å", "S": "4 Gd (3 at 2.72 and 1 at 2.79 Å)"}, "lowest_mixture_of_other_formulas": [{"formula": "Gd2S3", "space_group": "Pnma", "share_of_atoms": 0.667, "formation_energy_eV_per_atom": -2.392, "structure_is_from": "the Materials Project"}, {"formula": "Gd2Po3", "space_group": "Fddd", "share_of_atoms": 0.333, "formation_energy_eV_per_atom": -1.317, "structure_is_by_analogy": true}], "energy_above_that_mixture_meV_per_atom": -2}, "structure": {"cell": {"a": 4.543, "c": 7.745}, "sites": [["Gd", "2d", "1/3", "2/3", 0.2738], ["Po", "1a", 0, 0, 0], ["S", "2d", "1/3", "2/3", 0.6343]], "relaxed_in": "r²SCAN+rVV10", "before_relaxation": {"source": "a guess, made by putting other elements into another crystal's structure, with its cell estimated from like compounds, by learned potentials and a fit to DFT's volumes", "space_group": "P-3m1", "cell": {"a": 4.576, "c": 7.707}, "sites": [["Gd", "2d", "1/3", "2/3", 0.2687], ["Po", "1a", 0, 0, 0], ["S", "2d", "1/3", "2/3", 0.6362]]}}, "notes_on_the_results": {"notes": ["Through its 4 S, Gd shares edges with 3 Gd, and corners with 6 Gd (Gd–S–Gd 113°). That count leaves out Po.", "The formation energy is relative to ferromagnetic hcp Gd, simple cubic Po and orthorhombic S₈.", "Another structure of this formula, one built by analogy with a form of Tb₂TeS₂, in space group Immm, lies 39 meV per atom above the crystal.", "The relaxed crystal is itself among the listed phases, one built by analogy with a form of Nd₂TeS₂."]}, "run_times": {"relaxation_and_ground_state": ["Our DFT code, r²SCAN+rVV10 single point, 11 runs (spin-polarised): from 13 s (5 atoms, 75 k-points, light settings) to 59 s (10 atoms, 36 k-points, light settings) on 4 vCPUs (Intel Xeon), summing to 5.6 min.", "Our DFT code, r²SCAN+rVV10 single point (10 atoms, 160 k-points, spin-polarised): 42 s on 16 vCPUs (Intel Xeon).", "Our DFT code, r²SCAN+rVV10 relaxation (5 atoms, 75 k-points, spin-polarised, 8 steps): 85 s on 4 vCPUs (Intel Xeon).", "Our DFT code, r²SCAN+rVV10 single point with band energies, 4 runs (10 atoms, 160 k-points, spin-polarised): from 34 s (bands at 39 k-points) to 51 s (bands at 85 k-points) on 16 vCPUs (Intel Xeon), summing to 2.6 min.", "Our DFT code, r²SCAN+rVV10 single point with band energies (10 atoms, 24 k-points, bands at 14 k-points, spin-polarised): 83 s on 4 vCPUs (Intel Xeon).", "Our DFT code, r²SCAN+rVV10+SOC single point with band energies, 2 runs (10 atoms, 24 k-points): 62 s (bands at 14 k-points) and 18 min (with a search for the band edges over many further k-points) on 16 vCPUs.", "Together these used 6.4 vCPU-hours."]}}